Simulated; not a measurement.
{"formula": "Sr3LaAg4", "space_group": "P4/mmm", "property": "optical response and colour of a metal", "method": {"name": "r²SCAN", "program": "dft", "known_error": "In our tests on 21 metals, its reflectance near 633 nm missed the measured one by 4 percentage points in the median, but by 19 to 28 in copper, TiN and AuAl₂, and in an earlier test by 38 in VN."}, "notes": ["The spectrum is that of independent particles, without local fields or spin–orbit coupling. The free electrons' damping isn't calculated, but taken as 0.1 eV. The transitions between bands are smeared by 0.1 eV, and their lifetimes, which would smooth peaks and dips, are left out.", "A reflectance is a flat surface's at normal incidence, and the colour is that of its mirror reflection in daylight. They and ε are means over polarisations. The film is free-standing and has that mean ε, and the sunlight is AM1.5G. The sphere is far smaller than the wavelength, and a value for a range is a mean over photon energy. The dip is the lowest clear local minimum from 390 to 750 nm, and its place is only rough.", "r²SCAN puts the filled d bands of Ag too high, so any transitions from them begin too low, in a true metal by some tenths of an eV. r²SCAN misplaces the f levels of La, so the transitions from or to them are unreliable.", "The lowest plasmon is taken as the first energy at which ε₁ rises through zero with an ε₂ under 2, or under 5 if that zero is sharp. The strongest peak of energy loss can lie far higher. Over 8 eV ε₁ often grazes zero, so the plasmon can be many eV wide, and another zero could have counted. Its energy hasn't been tested against measurement."], "structure": {"cell": {"a": 3.882, "c": 15.512}, "sites": [["Sr", "1a", 0, 0, 0], ["Sr", "2g", 0, 0, 0.2523], ["La", "1b", 0, 0, 0.5], ["Ag", "2h", 0.5, 0.5, 0.1246], ["Ag", "2h", 0.5, 0.5, 0.3879]], "relaxed_in": "r²SCAN", "starting_structure": "a calculated one from the Alexandria database"}, "values": {"unscreened_plasma_energy_of_free_electrons_eV": 4.28, "least_unscreened_plasma_energy_over_polarisations_eV": 3.83, "polarisation_of_plasmon_and_onset": "across c", "lowest_plasmon_eV": 10.23, "interband_onset_eV": null, "reflectance_percent": {"450 nm": 45, "550 nm": 45, "633 nm": 43, "650 nm": 44}, "permittivity_at_633_nm": {"ε1": -1.5, "ε2": 7.6}, "dip_in_reflectance": {"wavelength_nm": 610, "reflectance_percent": 42}, "interband_ε2": {"0.5 eV": 39, "0.75 eV": 31, "1 eV": 16, "1.25 eV": 10, "1.5 eV": 7.2, "2 eV": 7.7, "3 eV": 6.8, "5 eV": 4.0}, "plasmonic_quality_−ε1/ε2_at_633_nm": 0.2, "colour_CIELAB": {"L*": 72, "a*": 0, "b*": -1, "C*": 1}, "sunlight_absorbed_by_an_opaque_piece_percent": 40, "daylight_through_a_10_nm_film_percent": 45, "width_of_hyperbolic_range_eV": 0.0, "absorption_of_a_small_sphere_in_water_um2_per_um3": {"400 to 700 nm": 32, "700 to 1350 nm": 11}, "mean_interband_ε2_from_800_to_2500_nm": 19}, "ground_state": {"method": "r²SCAN", "program": "dft", "energy_above_hull_meV_per_atom": 44, "magnetic_order": "none"}, "notes_on_the_results": {"notes": ["The free electrons' plasma energy is 4.28 eV (4.5 across c and 3.8 along c). The plasmon is given for light polarised across c, where the crystal conducts best. That polarisation's ε₁ first rises through zero at 4.06 eV, but with an ε₂ of 3.3 that is too damped to count as a plasmon. With such a loss a zero counts only if its width is under a fifth of its energy, and this one's width is 1.26 eV. The lowest zero that is sharp, or has little loss, is the plasmon at 10.23 eV.", "Up to 8 eV, the mean ε₂ of the transitions between bands has local peaks of 8.8 at 2.2 eV and 4.5 at 4.7 eV. For light polarised across c, the ε₂ of the transitions between bands is already over 1 at 0.3 eV, the lowest energy that is looked at, so no onset is given. A clear window, in which it stays under 1 just above the plasmon, is looked for only where the plasmon lies under 5 eV.", "At 633 nm, depending on the polarisation, it reflects 42% across c and 45% along c, a contrast of 4 points by the unrounded values.", "Between 0.5 and 5 eV, a small sphere of it in water absorbs with its most prominent peak at 3.76 eV, where its cross-section for each volume is 76 μm² per μm³ and ε is −1.3 + 3.8i for the polarisation that absorbs most. The sphere's plasmon needs ε₁ near −3.5 and a small ε₂.", "From 5.55 eV to 5.72 eV, ε₁ is negative for one polarisation and positive for another, and that is the widest of several such stretches. But to count as hyperbolic it has to be larger in size than ε₂ in both, and no such range is 0.05 eV wide. Within that stretch it comes nearest at 5.68 eV, where ε is −0.05 + 3.5i across c and 0.05 + 3.5i along c."]}, "run_times": {"this_property": ["r²SCAN single point with independent-particle optics (8 atoms, 256 k-points, 128-point k-mesh for the optics, 152 bands, k·p interpolation between the k-points): 98 s on 4 vCPUs (AMD EPYC)."]}}